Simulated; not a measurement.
{"film": "borophosphosilicate glass with three B and two P to 14 Si", "gas": "CO", "method": "Plane-wave PAW DFT in VASP 6.6.1, at Γ, in fixed periodic cells with one neutral molecule or atom of the gas. The learned potential PET-MAD-S 1.6, with D3, proposed the sites and paths, and chose the optimiser's steps. Any structure here was then relaxed on r²SCAN+rVV10's own forces, with a cutoff of 400 eV and VASP's standard PAW datasets for most non-metals. Those settings also gave the vibrations, and leave multiple bonds such as N₂'s about 1% too long. Energies are single points at those structures, with more accurate datasets and a cutoff of 600 eV, in r²SCAN+rVV10, rev-vdW-DF2, PBE0-D3(BJ) and r²SCAN. The last lacks long-range dispersion, and any of them may prefer another site or path than the first's. Spin is assumed to be absent. Energies have no zero-point or thermal term, unless they say so.", "cells": "The film is modelled by 5 periodic cells, with no surface, which were chosen from 12 for a low energy and a wide gap. Each was built from chosen groups, with no dangling bond, by Wooten, Winer and Weaire's bond switching on our own rough springs, at a chosen 2.18 g/cm³, so its chemistry is assumed, and a deposited film has more defects. The learned potential PET-MAD-S 1.6 then relaxed each, with or without a brief anneal, and kept whichever of 40 or more local disturbances lowered it, and r²SCAN+rVV10 relaxed it to zero stress. This case tried 5 of them, with their atoms relaxed again in VASP.", "check_against_measurements": "This case has no verdict of its own. r²SCAN+rVV10's medians, with zero-point energy, were compared with measurements by marks that were set beforehand. For He, Ne, H₂, O₂, Ar and N₂ in plain, melt-quenched amorphous SiO₂ they're 0.07 eV from silica glass's heats of solution on average, and five bind too strongly. That passes the mark of 0.1 eV, but is 64% of their mean size, so it shows little more than that they're small. SiO₂ of ordinary density that was built by bond switching does the same.", "known_errors": "These are in r²SCAN+rVV10, with percentages of the values' mean size. A case's cells scatter by 0.12 eV (33%) on average, as a standard deviation, so a median of five is itself rough. In cells of 22 films, nearly all of light elements, eight k-points, relaxing at the final settings, or single points in a second code (our DFT code) each moved the value by at most 0.006 eV (under 2%) on average, as did eight copies of the cell with one molecule, in the learned potential. A harder search from another seed found a site more than 0.05 eV lower in 1 of 30 cells, by 0.38 eV (57% of that one).", "film_alone": {"atoms_in_a_cell": {"Si": 28, "B": 6, "P": 4, "O": 75}, "density_g_per_cm3": 2.26, "median_gap_at_Γ_eV": {"r²SCAN+rVV10": 5.76, "rev-vdW-DF2": 5.02, "PBE0-D3(BJ)": 7.77, "r²SCAN": 5.89}}, "definitions": "A cell's energy of solution is that of moving one molecule or atom from the vacuum to the lowest site found in that cell, and is negative where it binds. The gas has to stay whole, with no new covalent bond, though it may bind to a metal's ion, and H₂O, NH₃, HF and H₂ to any cation. The potential relaxed it from dozens of starts in each cell, and r²SCAN+rVV10 from the lowest few of those. A real film also has rare sites that cells so small lack, which could hold the first of a gas more tightly. The gas's vibrations are harmonic, with the film held. One whose force constant is negative or under 0.05 eV/Å² is listed as soft, and is raised to that wherever it's used. The film's strain energy is that of its atoms as they stand, with the gas taken away, minus the relaxed film's. Two of the film's atoms count as bonded up to 0.33 Å beyond their covalent radii's sum, but not a metal to a metal, Si or Ge, nor two cations that only share an edge. A bond is listed as broken or made only if their distance also changes by more than 0.5 Å.", "cells_with_a_value": 5, "free_gas_in_r²SCAN+rVV10": {"bonds_Å": [1.135], "wavenumbers_per_cm": [2190]}, "median_energy_of_solution_eV": {"r²SCAN+rVV10": -0.31, "rev-vdW-DF2": -0.23, "PBE0-D3(BJ)": -0.27, "r²SCAN": -0.05}, "methods_with_dispersion_agree": {"on_the_sign": true, "spread_eV": 0.08, "as_a_percent_of_r²SCAN+rVV10's": 26}, "r²SCAN+rVV10's_median_with_the_gas's_zero-point_energy_eV": -0.28, "by_cell": {"cell 1": {"energy_above_the_free_gas_eV": {"r²SCAN+rVV10": -0.26, "rev-vdW-DF2": -0.22, "PBE0-D3(BJ)": -0.24, "r²SCAN": -0.01}, "r²SCAN+rVV10": {"zero-point_energy_above_the_free_gas's_eV": 0.04, "gas's_wavenumbers_per_cm": [60, 80, 100, 140, 210, 2170], "gas's_bonds_Å": [1.138], "nearest_contacts_Å": "C···O 2.87, C···O 2.95, C···O 2.96, C···O 2.99, O···O 3.03, O···O 3.13", "gas's_Bader_charge": 0.0, "from_its_centre_to_the_untouched_film's_nearest_atom_Å": 2.86, "film's_largest_move_Å": "O 1.05", "film's_strain_energy_eV": 0.05, "part_of_that_which_stays_once_the_film_is_relaxed_without_the_gas_eV": 0.04, "film's_bonds_changed": "none", "gas's_atoms_from_its_centre_Å": "O 0.17 -0.46 -0.03; C -0.23 0.61 0.04", "film's_atoms_within_4_Å_of_that_centre": "O -3.02 -0.36 -0.02; O 1.75 2.02 -1.49; O 2.34 1.77 0.95; O -0.57 0.50 3.01; O -1.82 -1.00 -2.38; O 2.07 -2.79 -0.40; P 2.21 2.72 -0.30; O 1.99 0.16 3.04; Si -3.22 -0.81 -1.58; O -2.93 1.04 2.03; P -3.39 -0.38 1.50; O 0.15 0.07 -3.79; O -0.11 -3.85 0.10; Si 0.62 -0.23 3.82; O -2.85 -1.48 2.29; Si 2.90 1.33 2.41"}}, "cell 2": {"energy_above_the_free_gas_eV": {"r²SCAN+rVV10": -0.33, "rev-vdW-DF2": -0.31, "PBE0-D3(BJ)": -0.32, "r²SCAN": -0.1}, "r²SCAN+rVV10": {"zero-point_energy_above_the_free_gas's_eV": 0.03, "gas's_wavenumbers_per_cm": [30, 50, 100, 110, 180, 2190], "gas's_bonds_Å": [1.135], "nearest_contacts_Å": "C···B 2.90, O···O 2.96, C···O 2.97, C···O 3.04, C···O 3.24, C···O 3.29", "gas's_Bader_charge": 0.0, "from_its_centre_to_the_untouched_film's_nearest_atom_Å": 3.15, "film's_largest_move_Å": "O 0.07", "film's_strain_energy_eV": 0.01, "film's_bonds_changed": "none", "gas's_atoms_from_its_centre_Å": "O -0.40 -0.26 0.06; C 0.54 0.35 -0.08", "film's_atoms_within_4_Å_of_that_centre": "O 0.15 1.88 -2.59; O -0.59 -1.99 2.46; O 2.73 -1.36 1.14; O -0.24 -1.00 -3.16; B 1.48 2.00 -2.27; O -0.86 3.24 -0.55; O -2.53 0.33 -2.63; O -0.46 3.13 2.03; O 2.41 1.09 -2.68; B 0.02 -1.39 3.50; O 1.68 -2.56 -2.32; Si -0.86 3.09 -2.15; O 1.37 -1.24 3.45; O 1.84 3.12 -1.55; O 3.82 -0.30 -0.96"}}, "cell 3": {"energy_above_the_free_gas_eV": {"r²SCAN+rVV10": -0.33, "rev-vdW-DF2": -0.22, "PBE0-D3(BJ)": -0.27, "r²SCAN": -0.05}, "r²SCAN+rVV10": {"zero-point_energy_above_the_free_gas's_eV": 0.04, "gas's_wavenumbers_per_cm": [90, 100, 120, 140, 190, 2190], "gas's_bonds_Å": [1.135], "nearest_contacts_Å": "O···O 2.83, C···O 3.02, C···O 3.04, O···O 3.07, O···O 3.09, C···O 3.09", "gas's_Bader_charge": -0.01, "from_its_centre_to_the_untouched_film's_nearest_atom_Å": 3.03, "film's_largest_move_Å": "O 0.08", "film's_strain_energy_eV": 0.01, "film's_bonds_changed": "none", "gas's_atoms_from_its_centre_Å": "O -0.38 -0.30 -0.07; C 0.51 0.39 0.10", "film's_atoms_within_4_Å_of_that_centre": "O -0.40 -0.04 3.02; O -0.59 -2.13 -2.22; O 2.17 -2.07 0.95; O -1.66 2.67 -0.28; O 2.71 -0.42 -1.82; O 0.28 2.56 -2.11; O 0.17 2.43 2.30; O -2.29 -1.58 1.96; O -2.73 -0.61 -2.05; O 0.19 -3.46 -0.05; O -3.46 -0.02 0.47; Si -1.02 -1.51 3.03; O 0.05 -2.58 2.45; Si 1.02 -3.16 1.30; Si -0.38 3.44 -0.92; Si 0.33 -3.33 -1.65; O 0.80 3.73 0.14; Si -0.01 1.44 3.56; O 2.69 2.36 1.47; Si 1.35 3.27 1.58; O 3.42 1.67 -0.98; Si 3.28 -1.28 1.80; Si -2.05 -1.86 -2.84; O 3.86 -0.03 0.97; P -3.44 -0.51 1.96"}}, "cell 4": {"energy_above_the_free_gas_eV": {"r²SCAN+rVV10": -0.29, "rev-vdW-DF2": -0.23, "PBE0-D3(BJ)": -0.25, "r²SCAN": -0.04}, "r²SCAN+rVV10": {"zero-point_energy_above_the_free_gas's_eV": 0.03, "gas's_wavenumbers_per_cm": [40, 80, 120, 140, 170, 2190], "gas's_bonds_Å": [1.136], "nearest_contacts_Å": "O···O 2.89, C···O 2.95, O···O 3.00, O···O 3.15, C···O 3.18, O···O 3.21", "gas's_Bader_charge": 0.0, "from_its_centre_to_the_untouched_film's_nearest_atom_Å": 2.84, "film's_largest_move_Å": "O 0.13", "film's_strain_energy_eV": 0.02, "film's_bonds_changed": "none", "gas's_atoms_from_its_centre_Å": "O -0.37 0.23 0.21; C 0.50 -0.31 -0.28", "film's_atoms_within_4_Å_of_that_centre": "O 1.00 2.68 -0.46; O -0.40 -2.69 1.20; O -2.27 -1.98 -0.52; O -1.84 -0.29 -2.53; O 1.51 -1.59 2.56; O -1.07 0.30 3.34; O 3.20 1.26 -0.84; O 3.30 0.03 1.43; Si -1.79 -3.11 0.51; Si 2.45 -0.31 2.73; O 1.53 0.90 3.22; Si -2.84 -1.42 -1.93; O -0.11 -2.45 -2.85; Si 0.53 -2.85 2.50; O -1.61 3.41 -0.74; Si 2.57 2.74 -0.89; Si -0.11 3.88 -0.43; Si 0.07 1.38 3.74"}}, "cell 5": {"energy_above_the_free_gas_eV": {"r²SCAN+rVV10": -0.31, "rev-vdW-DF2": -0.25, "PBE0-D3(BJ)": -0.27, "r²SCAN": -0.07}, "r²SCAN+rVV10": {"zero-point_energy_above_the_free_gas's_eV": 0.03, "gas's_wavenumbers_per_cm": [50, 70, 120, 140, 190, 2180], "gas's_bonds_Å": [1.136], "nearest_contacts_Å": "C···B 2.91, C···O 2.97, C···O 3.03, C···O 3.04, C···O 3.05, O···O 3.08", "gas's_Bader_charge": 0.0, "from_its_centre_to_the_untouched_film's_nearest_atom_Å": 3.05, "film's_largest_move_Å": "O 0.10", "film's_strain_energy_eV": 0.01, "film's_bonds_changed": "none", "gas's_atoms_from_its_centre_Å": "O -0.26 0.27 0.31; C 0.35 -0.36 -0.41", "film's_atoms_within_4_Å_of_that_centre": "O 1.90 1.80 -1.72; O -2.26 -2.05 0.91; O -1.97 -1.89 -1.66; O -3.25 -0.16 -0.29; B 2.63 0.67 -1.90; P -2.84 -1.66 -0.51; O 2.69 -1.87 0.79; O 3.33 0.13 -0.83; O -0.35 1.51 -3.12; O -0.24 -0.91 3.36; O -0.20 3.28 -1.20; Si 0.62 2.56 -2.38; O -2.18 0.78 2.73; O 0.57 3.53 1.29; Si 3.54 -1.47 -0.56; O -2.85 1.56 -2.29"}}}, "run_times": ["r²SCAN+rVV10 relaxation and vibrations of the free gas, in VASP (2 atoms): 667 s on 16 vCPUs (AMD EPYC).", "single points in r²SCAN+rVV10, then rev-vdW-DF2, then r²SCAN, then PBE0-D3(BJ), in VASP, 16 runs (2 to 115 atoms): 187 to 3,082 s each on 16 vCPUs (AMD EPYC, Intel Xeon).", "r²SCAN+rVV10 relaxation of the film alone, in VASP, 11 runs (113 atoms): 258 to 996 s each on 16 vCPUs (AMD EPYC, Intel Xeon).", "the search for sites and paths with the learned potential PET-MAD-S 1.6, 5 runs (115 atoms): 2,362 to 6,500 s each on 16 vCPUs (AMD EPYC, Intel Xeon).", "r²SCAN+rVV10 relaxation of the gas at a site, in VASP, 18 runs (115 atoms): 198 to 836 s each on 16 vCPUs (AMD EPYC, Intel Xeon).", "r²SCAN+rVV10 search for the saddle at a top, in VASP, 17 runs (115 atoms): 319 to 905 s each on 16 vCPUs (AMD EPYC, Intel Xeon).", "r²SCAN+rVV10 relaxations from both sides of the highest top, in VASP, 5 runs (115 atoms): 1,390 to 3,617 s each on 16 vCPUs (AMD EPYC, Intel Xeon).", "single points in r²SCAN+rVV10, in VASP, 10 runs (113 atoms): 218 to 423 s each on 16 vCPUs (AMD EPYC, Intel Xeon).", "r²SCAN+rVV10 vibrations of the gas in the held film, in VASP, 10 runs (115 atoms): 828 to 1,509 s each on 16 vCPUs (AMD EPYC, Intel Xeon)."]}